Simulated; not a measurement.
{"formula": "Sc4Ge3", "space_group": "I-43d", "property": "electric field gradients and quadrupole couplings", "method": {"name": "r²SCAN", "program": "dft", "known_error": "In our tests on 74 crystals, 83 quadrupole couplings of various elements lay typically 10% from the measured ones, and within 25% four times in five, though small ones can be far off."}, "notes": ["The gradients are for atoms at rest. Vzz is the tensor's principal value of largest size. A coupling is the size of eQVzz/h, for the isotope's tabulated quadrupole moment Q (Stone, IAEA, INDC(NDS)-0833, 2021)."], "caution": "Some of these results are doubtful; see the notes after them.", "structure": {"cell": {"a": 8.256}, "sites": [["Sc", "16c", 0.0681, 0.0681, 0.0681], ["Ge", "12a", 0.375, 0, 0.25]], "relaxed_in": "r²SCAN", "starting_structure": "a calculated one from the Open Quantum Materials Database"}, "values": {"sites": {"Sc": {"Vzz_1e21_V_per_m2": -0.2, "asymmetry": 0.0, "Vzz_axis": "along ⟨111⟩", "isotope": "45Sc", "quadrupole_coupling_size_MHz": 1.05, "highest_NQR_line_MHz": 0.225}, "Ge": {"Vzz_1e21_V_per_m2": 5.7, "asymmetry": 0.0, "isotope": "73Ge", "quadrupole_coupling_size_MHz": 27.0, "highest_NQR_line_MHz": 4.5}}}, "ground_state": {"method": "r²SCAN", "program": "dft", "energy_above_hull_meV_per_atom": 0, "magnetic_order": "none"}, "notes_on_the_results": {"notes": ["Among the atoms of Sc, Vzz lies along 4 different directions.", "At Ge, a coarser mesh of k-points may change the gradient by up to a quarter, or by 0.04 × 10²¹ V/m² where it is small.", "The remaining notes are on the crystal's structure and ground state.", "The ground state's bands, in r²SCAN, touch or overlap only slightly, and that functional can close a real gap."]}, "run_times": {"this_property": ["r²SCAN single point with electric field gradients, 2 runs (14 atoms): 17 s (7×7×7 k-mesh) and 26 s (9×9×9 k-mesh) on 4 vCPUs (AMD EPYC)."]}}